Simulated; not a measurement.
{"molecule": "Cr(CO)5(SMe2)", "what": "The cross section and rate for the ionisation of pentacarbonyl(dimethyl sulfide)chromium by electrons, with its polarisability, in the gas", "formula": "C7H6CrO5S", "ligands": {"CO": "carbonyl", "SMe2": "dimethyl sulfide"}, "about": "Each species is calculated as one molecule in vacuum, in its lowest form found. Molecules are chosen to fill series, and some have never been made.", "series": ["The ions of M(CO)5(SMe2), in the gas", "The ions of Cr(CO)5L (L neutral), in the gas"], "method": {"structure": "The lowest form found of the neutral, a singlet, from starts that the learned potential OrbMol-v2 proposed. It was relaxed in ωB97X-D3(BJ), in PySCF.", "cross_section": "The binary-encounter-Bethe (BEB) model of Kim and Rudd (Phys. Rev. A 50, 3954), a formula with no fitted constant, on the binding and kinetic energies of Hartree–Fock orbitals from PySCF 2.15.1. Those are in def2-TZVP. The level with the largest share (97%) of the orbital that ωB97X-D3(BJ)'s ion lacks is moved to ωB97M-V's vertical ionisation energy, as is any that lies above that, and the others keep Hartree–Fock's energies, which are often too deep. The rates depend strongly on those levels, so they're rougher than the peak. It's the total over all the ions that a collision gives, but leaves out excitation followed by autoionisation. Orbitals of like energies are listed together. Atoms beyond Ne have that basis uncontracted, and SBKJC core potentials, after Huo and Kim (Chem. Phys. Lett. 319, 576). Ionisation from those cores is left out.", "on_G₀W₀'s_levels": "The same sum, on ωB97X-D3(BJ)'s orbitals in that basis, with their binding energies from PySCF's G₀W₀ (density-fitted, by analytic continuation), and with no level moved. Each estimates a band of the photoelectron spectrum, without spin–orbit coupling, though beyond about 20 eV a real band often breaks up into satellites. Levels that DFT puts deeper than 40 eV only keep DFT's energies, and are marked so. A level's make-up is Löwdin's, in the free atoms' orbitals.", "dipole_and_polarisability": "ωB97M-V without its VV10 term, in PySCF, with all electrons in x2c-TZVPPall and diffuse functions. The polarisability is the electronic part alone, from the dipole in small static fields."}, "checks_against_measurements": ["On 1 measured peak cross section of a transition metal's compound, BEB on Hartree–Fock's levels is off by 0.30 Å² (2.0%), but that is too few to judge. BEB on G₀W₀'s levels is off by 9.7%.", "The rates, and the cross sections away from the peak, aren't checked.", "On 23 measured first photoelectron bands of transition metals' compounds (mostly closed shells), G₀W₀ is off by a mean of 0.25 eV (2.6%) and at most 0.7 eV, which passes the limit of 5% that was set beforehand. Their deeper levels aren't checked.", "On 16 measured polarisabilities (of hydrides, halides, three metallocenes and OsO4), ωB97M-V is off by a mean of 0.31 Å³ (3.6%), which passes the limit of 6% that was set beforehand, as do its trends. It had no case like this one, so this counts as unchecked."], "doubts": ["Some of these results are doubtful; see the notes after them."], "vertical_ionisation_energy_eV": {"ωB97M-V": 7.28, "PBE0-D3(BJ)": 7.51, "r²SCAN-D4": 7.69, "B2GP-PLYP-D3(BJ)": 8.41}, "Hartree–Fock_orbitals_[binding_eV,kinetic_eV,electrons]": [[8.6, 83.2, 2], [9.0, 94.5, 4, "moved to the ionisation energy"], [11.0, 28.5, 2], [13.3, 28.8, 2], [14.5, 29.8, 2], [15.8, 51.0, 4], [15.9, 55.2, 2], [16.2, 31.4, 2], [16.3, 54.3, 2], [16.5, 39.8, 2], [16.8, 51.4, 6], [16.9, 44.3, 4], [17.4, 47.5, 4], [17.6, 49.3, 6], [17.8, 36.4, 4], [19.1, 52.0, 2], [21.5, 70.1, 8], [22.5, 49.8, 2], [23.3, 30.6, 2], [26.8, 34.0, 2], [30.2, 21.9, 2], [40.7, 77.3, 10], [60.8, 83.2, 6], [95.8, 45.8, 2], [308.6, 436.1, 14], [561.7, 794.4, 10]], "BEB_cross_section_Å²": {"8 eV": 0.172, "10 eV": 0.811, "12 eV": 1.58, "15 eV": 2.88, "20 eV": 6.67, "30 eV": 14.6, "50 eV": 22.2, "70 eV": 24.7, "100 eV": 25.2, "200 eV": 21.3, "500 eV": 13.2, "1000 eV": 8.2}, "its_peak": {"eV": 90, "Å²": 25.3}, "BEB_rate_coefficient_for_Maxwellian_electrons_m³_per_s": {"kT = 2 eV": {"value": 9.2e-16, "with_the_methods'_highest_and_lowest_ionisation_energies": [5.7e-16, 9.2e-16]}, "kT = 3 eV": {"value": 5.2e-15, "with_the_methods'_highest_and_lowest_ionisation_energies": [3.9e-15, 5.2e-15]}, "kT = 5 eV": {"value": 2.8e-14, "with_the_methods'_highest_and_lowest_ionisation_energies": [2.4e-14, 2.8e-14]}, "kT = 10 eV": {"value": 1.5e-13, "with_the_methods'_highest_and_lowest_ionisation_energies": [1.4e-13, 1.5e-13]}}, "on_G₀W₀'s_levels": {"G₀W₀_levels_[binding_eV,kinetic_eV,electrons,make-up]": [[7.4, 93.8, 4, "66% Cr 3d"], [7.7, 90.0, 2, "63% Cr 3d, 24% O 2p"], [10.2, 28.9, 2, "72% S 3p"], [12.4, 31.4, 2, "44% S 3p, 23% C 2p"], [13.6, 33.1, 2, "52% C 2p"], [13.6, 52.0, 4, "32% C 2s, 30% O 2p"], [13.7, 60.3, 2, "27% C 2s, 25% O 2p"], [14.2, 61.5, 2, "32% Cr 3d, 26% C 2s"], [15.0, 33.1, 2, "54% C 2p, 30% H 1s"], [15.0, 52.9, 6, "63% O 2p, 30% C 2p"], [15.3, 40.7, 2, "41% C 2p, 34% O 2p"], [15.4, 48.4, 6, "51% O 2p, 35% C 2p"], [15.7, 49.7, 6, "55% O 2p, 36% C 2p"], [15.8, 45.0, 2, "46% O 2p, 38% C 2p"], [16.1, 40.6, 2, "42% C 2p, 32% O 2p"], [16.2, 35.8, 2, "44% C 2p, 25% O 2p"], [16.5, 46.8, 2, "37% O 2p, 29% C 2p"], [18.2, 71.1, 4, "55% O 2p, 20% O 2s"], [18.5, 69.4, 4, "54% O 2p, 20% O 2s"], [19.1, 51.4, 2, "30% C 2s, 22% O 2p"], [20.6, 27.5, 2, "26% S 3s, 23% H 1s"], [23.6, 34.9, 2, "52% C 2s, 35% H 1s"], [25.9, 21.6, 2, "37% S 3s, 31% C 2s"], [34.2, 78.4, 10, "58% O 2s"], [52.6, 82.8, 6, "98% Cr 3p", "DFT's"], [82.5, 45.5, 2, "94% Cr 3s", "DFT's"], [282.2, 435.4, 14, "99% C 1s", "DFT's"], [524.9, 793.7, 10, "100% O 1s", "DFT's"]], "BEB_cross_section_Å²": {"8 eV": 0.17, "10 eV": 0.896, "12 eV": 1.81, "15 eV": 3.54, "20 eV": 9.19, "30 eV": 18.4, "50 eV": 26.7, "70 eV": 29.2, "100 eV": 29.3, "200 eV": 24.5, "500 eV": 15.0, "1000 eV": 9.27}, "its_peak": {"eV": 85, "Å²": 29.6}, "BEB_rate_coefficient_for_Maxwellian_electrons_m³_per_s": {"kT = 2 eV": 1.1e-15, "kT = 3 eV": 6.5e-15, "kT = 5 eV": 3.7e-14, "kT = 10 eV": 1.9e-13}, "agreement": "Its first level, at 7.33 eV, is 1% above ωB97M-V's vertical ionisation energy. Its peak is 17% above that on Hartree–Fock's levels, and its rate at kT = 3 eV is 25% above theirs."}, "in_ωB97M-V": {"dipole_moment_D": 4.93, "mean_polarisability_Å³": 23.1}, "atoms_in_ωB97X-D3(BJ)_Å": "Cr 0.000 0.000 0.000; C -1.836 -0.364 0.314; O -2.951 -0.571 0.475; C -0.452 0.734 -1.649; O -0.730 1.181 -2.670; C 0.215 -1.712 -0.778; O 0.347 -2.753 -1.239; C 1.822 0.395 -0.354; O 2.913 0.643 -0.597; C -0.201 1.703 0.840; O -0.326 2.730 1.324; C 2.151 -1.774 2.003; S 0.579 -0.918 2.138; C -0.476 -2.332 2.474; H 2.374 -2.287 2.949; H 2.136 -2.496 1.174; H 2.925 -1.019 1.813; H -1.500 -1.959 2.605; H -0.151 -2.822 3.402; H -0.452 -3.047 1.639", "notes_on_the_results": {"doubts": ["The double hybrid lies 0.72 eV outside the other functionals' range for the vertical ionisation energy. Either side may be wrong, as where one determinant describes a species badly."]}, "run_times": ["ωB97X-D3(BJ) relaxations of a neutral species, with its vibrations, and its single points in four functionals and with spin–orbit coupling, and its ions at that structure, its Hartree–Fock orbitals and its dipole in small fields, in PySCF (20 atoms): 1,841 s on 16 vCPUs (Intel Xeon).", "ωB97X-D3(BJ) single points of a neutral and its cation, with the neutral's Hartree–Fock orbitals and G0W0 levels, in PySCF (20 atoms): 453 s on 16 vCPUs (Intel Xeon)."]}